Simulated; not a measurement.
{"formula": "CoNi3Ir2", "space_group": "Fddd", "property": "magnetic ground state among collinear orders", "method": {"name": "r²SCAN", "program": "dft", "known_error": "On metals of V to Ni other than oxides and halides in our tests, it told rightly whether a magnet has a net moment or is an antiferromagnet in 82 of 96, made strong magnets' net moments 14% too large on average, and gave moments to 13 of 22 that have no magnetic order. Its competing phases and elements may have used any of our builds. Put on one zero, their energies agreed within 0.13 meV per atom in nine of ten, but about one magnetic run in fifty ended in another state."}, "notes": ["The moments are spins alone, and a site's is that within a sphere whose radius is about 0.4 of its atom's shortest bond.", "A label such as Ni1 counts that element's sites, in the structure's order.", "The values with spin–orbit coupling rest on a further run, with no atom moved and the spins started along c. All the others leave it out.", "Moments that are too large can reverse the polarisation's sign, as they do in iron.", "r²SCAN puts the magnetic metals Cr, Fe and Co too low in energy beside many of their compounds, so one that has been made can seem unstable, most of all where that element is among its competing phases.", "In our tests r²SCAN made most magnetic metals' net moments too large, a few by over half. A weak moment can be several times too large, and even a large one may not be real."], "caution": "Some of these results are doubtful; see the notes after them.", "structure": {"origin_choice": 2, "cell": {"a": 5.147, "b": 7.276, "c": 15.384}, "sites": [["Co", "8a", 0.125, 0.125, 0.125], ["Ni", "8b", 0.125, 0.125, 0.625], ["Ni", "16g", 0.125, 0.125, 0.4579], ["Ir", "16g", 0.125, 0.125, 0.2935]], "relaxed_in": "r²SCAN", "starting_structure": "a calculated one from the Alexandria database"}, "values": {"magnetic_order": "ferromagnetic", "kind_of_order_is_decided_in_this_method": true, "net_moment_μB_per_formula_unit": 5.31, "magnetisation_T": 0.86, "site_moments_μB": {"Co": 1.94, "Ni1": 0.92, "Ni2": 0.82, "Ir": 0.56}, "spin_polarisation_at_fermi_level_percent": -27, "with_spin_orbit": {"sizes_of_spin_moments_μB": {"Co": 1.92, "Ni": {"from": 0.78, "to": 0.88}, "Ir": 0.52}, "net_spin_moment_μB_per_formula_unit": 5.11}, "without_it_on_the_same_k_points": {"sizes_of_spin_moments_μB": {"Co": 1.94, "Ni": 0.86, "Ir": 0.57}, "net_spin_moment_μB_per_formula_unit": 5.35}, "list_of_orders": [{"order": "parallel spins", "energy_meV_per_magnetic_atom": 0}, {"order": "spins opposed in half of the Co–Ni2 pairs at 2.57 Å and none of the Ni1–Ni2 pairs at 2.57 Å", "energy_meV_per_magnetic_atom": 41}, {"order": "spins opposed in none of the Co–Ni2 pairs at 2.57 Å and 1/3 of the Ni1–Ni2 pairs at 2.57 Å (0.5 μB on Ni)", "energy_meV_per_magnetic_atom": 56}, {"order": "spins opposed in all of the Co–Ni2 pairs at 2.57 Å and none of the Ni1–Ni2 pairs at 2.57 Å (0.6 μB on Ni)", "energy_meV_per_magnetic_atom": 57}]}, "ground_state": {"method": "r²SCAN", "program": "dft", "energy_above_hull_meV_per_atom": 43}, "notes_on_the_results": {"notes": ["By their coarse meshes of k-points, the list's energies can be several meV off.", "The polarisation is averaged over about 0.1 eV, and is negative since it favours the minority spin.", "This is the lowest state found from 17 collinear starts. The list's distances and energies, per Co or Ni atom, are from rougher runs with fewer k-points, on the structure relaxed from parallel spins. With the two compared states relaxed and with the full k-points, the best other state lies 40 meV per Co or Ni atom higher. The list leaves out further states, from +62 up."]}}